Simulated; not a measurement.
{"series": "XPS lines: O in place of N, in a stack of monoclinic HfO₂(010) between TiN(001) electrodes, by its depth", "what_changes": "its depth. The atom with the hole differs too, as each member says", "about": "These values are gathered from the members' own records, and the series may have further members that aren't given here. A pair of members is compared in the methods that have both. The methods disagree on it if two put it in opposite orders, each by more than any stated margin, and it's otherwise too close to tell if one is within that margin. Signs are counted likewise. A percentage is null where the mean size is within the margin. Agreement between methods doesn't show that they're right.", "quantities": [{"quantity": "the added atom's O 1s binding energy from the Fermi level, in eV", "methods_and_checks": ["XPS binding energies by ΔSCF in VASP 6.6.1, with plane waves to 420 eV and PAW potentials, in the meta-GGA r²SCAN, the meta-GGA LAK and the GGA PBEsol, each self-consistent. A binding energy is the total energy with one core electron taken from one atom, less the ground state's, with the atoms held. The valence electrons relax about the hole. The hole is spherical and has no spin, and the other core electrons are frozen, so there are no multiplets, spin–orbit splittings, satellites or widths. The structures were relaxed beforehand in our DFT code's r²SCAN. The runs have the one k-point (¼, ¼, 0), 0.2 eV of Gaussian smearing and no spin. The electron goes to the Fermi level, so the cell stays neutral. The hole's periodic images are removed by this study's own model of a Gaussian charge between grounded plates, with the oxide's calculated optical permittivity. The metal's electrons screen the hole, partly on its own atom, whose gain is counted in the bands within about 1 eV of the Fermi level. Holes are made only in the metal and within about 5.5 Å of it, since in so small a cell a further one and its images can pull the oxide's conduction band down to the Fermi level. The defect has the lowest form that a search found near its site, from starts that were built by rule or proposed by learned potentials. It's named as it was built, and its bonds show what it became. Only a few of the added and near atoms have a hole. Most near ones were picked for a bond to an added atom or for the largest change of their potential in our DFT code, so they aren't typical. The Fermi level sets its charge. Its own images are removed by that model too, with the static permittivity and a charge that is fitted to the far atoms' levels. Each binding energy is calculated as a difference from the same line in a gas, and put on an absolute scale by the measured O 1s at 539.9 eV in H₂O (as given in Huang, J. Chem. Theory Comput., 20, 7990, 2024). A shift uses no measured value. Against measurements, this study's HSE06 values (r²SCAN's at metals) were off on average by 0.32 eV (28.4%) in 55 shifts of atoms at interfaces or defects (with the right sign in 50 of the 51 of 0.3 eV or more), 0.33 eV (12.1%) in 16 shifts between layers (with the right sign in 16 of the 16 of 0.3 eV or more) and 0.42 eV (42% of a typical shift of 1 eV) in 38 lines counted from another element's or from a metal's Fermi level. Our marks are 25% with nine right signs in ten for each of the first two groups, and 0.5 eV for the third. By those, the first misses. Without GeO₂'s values, whose miss led us to change Ge's PAW file, the first group was 0.29 eV (26.6%) off, and the first misses. 49 more measured values have no calculated one. A measured peak's assignment to a bonding is itself often inferred, and some were measured on another shell, as Ga's and Ge's 3d. Of the shifts in the first two groups, O's 12 were 0.50 eV (32.1%) off. As a test of the frozen core, HSE06's shifts between gas molecules were set against all-electron ΔSCF in PySCF: O 1s was, on average over 15 shifts, 0.02 eV (1%) off. Each value is one atom's, in one small model, and atoms of one bonding differ by a few tenths of an eV in a glass. The core is frozen but for the hole."], "members": [{"member": "O in place of N (built at N109), in the electrode's outer plane at interface 1: O289, added, with bonds to five Ti", "r²SCAN": 530.85, "LAK": 530.86, "PBEsol": 530.92}, {"member": "O in place of N (built at N60), 4.2 Å into the electrode from the electrode's outer plane at interface 2: O289, added, with bonds to six Ti", "r²SCAN": 531.34, "LAK": 531.34, "PBEsol": 531.39}], "agreement": {"margin": 0.1, "all methods": {"on_each_member's_sign": {"agree": 2, "disagree": 0}, "on_each_pair's_order": {"agree": 1, "disagree": 0}}, "LAK against r²SCAN": {"on_each_member's_sign": {"agree": 2, "disagree": 0}, "on_each_pair's_order": {"agree": 1, "disagree": 0}, "mean_difference": 0.005, "mean_absolute_difference_as_percent_of_the_mean_size": 0.0, "mean_absolute_difference_in_changes_between_members_as_percent_of_their_mean_size": 2.0}, "PBEsol against r²SCAN": {"on_each_member's_sign": {"agree": 2, "disagree": 0}, "on_each_pair's_order": {"agree": 1, "disagree": 0}, "mean_difference": 0.06, "mean_absolute_difference_as_percent_of_the_mean_size": 0.0, "mean_absolute_difference_in_changes_between_members_as_percent_of_their_mean_size": 4.1}}}, {"quantity": "the change that the defect makes in an atom's Ti 2p binding energy, in eV", "methods_and_checks": ["XPS binding energies by ΔSCF in VASP 6.6.1, with plane waves to 420 eV and PAW potentials, in the meta-GGA r²SCAN, the meta-GGA LAK and the GGA PBEsol, each self-consistent. A binding energy is the total energy with one core electron taken from one atom, less the ground state's, with the atoms held. The valence electrons relax about the hole. The hole is spherical and has no spin, and the other core electrons are frozen, so there are no multiplets, spin–orbit splittings, satellites or widths. The structures were relaxed beforehand in our DFT code's r²SCAN. The runs have the one k-point (¼, ¼, 0), 0.2 eV of Gaussian smearing and no spin. The electron goes to the Fermi level, so the cell stays neutral. The hole's periodic images are removed by this study's own model of a Gaussian charge between grounded plates, with the oxide's calculated optical permittivity. The metal's electrons screen the hole, partly on its own atom, whose gain is counted in the bands within about 1 eV of the Fermi level. Holes are made only in the metal and within about 5.5 Å of it, since in so small a cell a further one and its images can pull the oxide's conduction band down to the Fermi level. The defect has the lowest form that a search found near its site, from starts that were built by rule or proposed by learned potentials. It's named as it was built, and its bonds show what it became. Only a few of the added and near atoms have a hole. Most near ones were picked for a bond to an added atom or for the largest change of their potential in our DFT code, so they aren't typical. The Fermi level sets its charge. Its own images are removed by that model too, with the static permittivity and a charge that is fitted to the far atoms' levels. Each binding energy is calculated as a difference from the same line in a gas, and put on an absolute scale by the measured Ti 2p₃/₂ at 465.4 eV in TiCl₄ (as given in Kahk, Faraday Discuss., 236, 364, 2022). A shift uses no measured value. Against measurements, this study's HSE06 values (r²SCAN's at metals) were off on average by 0.32 eV (28.4%) in 55 shifts of atoms at interfaces or defects (with the right sign in 50 of the 51 of 0.3 eV or more), 0.33 eV (12.1%) in 16 shifts between layers (with the right sign in 16 of the 16 of 0.3 eV or more) and 0.42 eV (42% of a typical shift of 1 eV) in 38 lines counted from another element's or from a metal's Fermi level. Our marks are 25% with nine right signs in ten for each of the first two groups, and 0.5 eV for the third. By those, the first misses. Without GeO₂'s values, whose miss led us to change Ge's PAW file, the first group was 0.29 eV (26.6%) off, and the first misses. 49 more measured values have no calculated one. A measured peak's assignment to a bonding is itself often inferred, and some were measured on another shell, as Ga's and Ge's 3d. As a test of the frozen core, HSE06's shifts between gas molecules were set against all-electron ΔSCF in PySCF: Ti 2p was, in one shift, 0.29 eV (7%) too large. Each value is one atom's, in one small model, and atoms of one bonding differ by a few tenths of an eV in a glass. The core is frozen but for the hole."], "members": [{"member": "O in place of N (built at N109), in the electrode's outer plane at interface 1: Ti94, bonded to the added O, with bonds to five N and one O", "r²SCAN": 0.09, "LAK": 0.09, "PBEsol": 0.1}, {"member": "O in place of N (built at N60), 4.2 Å into the electrode from the electrode's outer plane at interface 2: Ti65, bonded to the added O, with bonds to five N and one O", "r²SCAN": -0.02, "LAK": -0.03, "PBEsol": -0.01}], "agreement": {"margin": 0.1, "all methods": {"on_each_member's_sign": {"agree": 0, "disagree": 0, "too_close_to_tell": 2}, "on_each_pair's_order": {"agree": 1, "disagree": 0}}, "LAK against r²SCAN": {"on_each_member's_sign": {"agree": 0, "disagree": 0, "too_close_to_tell": 2}, "on_each_pair's_order": {"agree": 1, "disagree": 0}, "mean_difference": -0.005, "mean_absolute_difference_as_percent_of_the_mean_size": null, "mean_absolute_difference_in_changes_between_members_as_percent_of_their_mean_size": 9.1}, "PBEsol against r²SCAN": {"on_each_member's_sign": {"agree": 0, "disagree": 0, "too_close_to_tell": 2}, "on_each_pair's_order": {"agree": 1, "disagree": 0}, "mean_difference": 0.01, "mean_absolute_difference_as_percent_of_the_mean_size": null, "mean_absolute_difference_in_changes_between_members_as_percent_of_their_mean_size": 0.0}}}]}